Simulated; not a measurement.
{"formula": "Y3Ge2S", "space_group": "Immm", "property": "plasma frequency and Fermi velocity", "method": {"name": "r²SCAN", "program": "The DFT code and BoltzTraP2 26.3.1", "known_error": "In our tests on 28 metals, its plasma frequencies missed the measured ones by 13% in the median and were mostly too high, most of all in the magnets Fe and FeSn, at 1.7 and 2.6 times the measured."}, "notes": ["BoltzTraP2 interpolated the bands from 598 irreducible k-points. The sums over the Fermi surface are at 300 K, without spin–orbit coupling. The plasma frequency is Drude's, unscreened. All electrons are taken to have one mean free path λ, which isn't calculated. Correlations that make electrons heavier are left out."], "values": {"plasma_frequency_eV": 3.49, "rms_fermi_velocity_1e5_m_per_s": 5.19, "resistivity_times_mean_free_path_1e-16_ohm_m2": 22.3, "lowest_plasma_frequency_eV": 2.75, "highest_plasma_frequency_eV": 3.89, "resistivity_times_mean_free_path_along_best_axis_1e-16_ohm_m2": 19.0, "resistivity_times_mean_free_path_along_worst_axis_1e-16_ohm_m2": 33.1}, "structure": {"cell": {"a": 3.997, "b": 5.779, "c": 12.481}, "sites": [["Y", "2a", 0, 0, 0], ["Y", "4i", 0, 0, 0.3375], ["Ge", "4j", 0.5, 0, 0.1656], ["S", "2d", 0.5, 0, 0.5]], "relaxed_in": "r²SCAN", "starting_structure": "a calculated one from the Alexandria database"}, "ground_state": {"method": "r²SCAN", "program": "dft", "energy_above_hull_meV_per_atom": 63, "magnetic_order": "none"}, "notes_on_the_results": {"notes": ["The plasma frequency is 3.89 eV along a, 3.70 along b and 2.75 along c, with a root mean square of 3.49. On their own k-mesh, these sums have 0.42 states per eV and atom at the Fermi level.", "The resistivity times λ is 19.0 × 10⁻¹⁶ Ω m² along a, 19.3 along b and 33.1 along c, with a harmonic mean of 22.3."]}, "run_times": {"this_property": ["r²SCAN single point with band energies (6 atoms, 320 k-points, bands at 93 k-points): 29 s on 4 vCPUs (Intel Xeon).", "r²SCAN single point with band energies, 4 runs (6 atoms, 320 k-points): from 8 s (bands at 249 k-points) to 10 s (bands at 320 k-points) on 16 vCPUs (AMD EPYC), summing to 35 s.", "BoltzTraP2, band interpolation and Boltzmann transport, 3 runs (6 atoms, 5 bands): from 4 s (249 irreducible k-points) to 5 s (598 irreducible k-points) on 4 vCPUs (Intel Xeon), summing to 14 s.", "Together these used 12 vCPU-minutes."]}}